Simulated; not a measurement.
{"formula": "Cr2IrAl2B2", "space_group": "Cmmm", "property": "electric field gradients and quadrupole couplings", "method": {"name": "r²SCAN", "program": "dft", "known_error": "These runs use the DFT code's usual PAW data, as the ground state did."}, "notes": ["The gradients are for atoms at rest. Vzz is the tensor's principal value of largest size. A coupling is the size of eQVzz/h, for the isotope's tabulated quadrupole moment Q (Stone, IAEA, INDC(NDS)-0833, 2021).", "Spin–orbit coupling is left out, which can move the gradients at and beside Ir. In our tests it moved some heavy elements' by next to nothing, and Bi's in Bi₂Se₃ by over half.", "The gradients are those of the magnetic state, whose order, uneven filling of the orbitals or slight distortion can give a site a gradient or an asymmetry that the structure's symmetry forbids. Where it makes a site's atoms differ, the largest is given. An NQR line leaves out the hyperfine field of that order, which would split it.", "The remaining notes are on the crystal's structure and ground state.", "r²SCAN puts the magnetic metals Cr, Fe and Co too low in energy beside many of their compounds, so one that has been made can seem unstable, most of all where that element is among its competing phases."], "caution": "Some of these results are doubtful; see the notes after them.", "values": {"sites": {"Cr": {"Vzz_1e21_V_per_m2": 1.5, "asymmetry": 0.56, "isotope": "53Cr", "quadrupole_coupling_size_MHz": 5.43, "highest_NQR_line_MHz": 2.85}, "Ir": {"Vzz_1e21_V_per_m2": 1.84, "asymmetry": 0.67, "Vzz_axis": "along c", "isotope": "191Ir", "quadrupole_coupling_size_MHz": 36.2, "highest_NQR_line_MHz": 19.4}, "Al": {"Vzz_1e21_V_per_m2": -0.42, "asymmetry": 0.42, "isotope": "27Al", "quadrupole_coupling_size_MHz": 1.49, "highest_NQR_line_MHz": 0.434}, "B": {"Vzz_1e21_V_per_m2": 0.33, "asymmetry": 0.5, "isotope": "11B", "quadrupole_coupling_size_MHz": 0.326, "highest_NQR_line_MHz": 0.17}}}, "structure": {"cell": {"a": 2.935, "b": 16.908, "c": 2.955}, "sites": [["Cr", "4i", 0, 0.1841, 0], ["Ir", "2a", 0, 0, 0], ["Al", "4j", 0, 0.4113, 0.5], ["B", "4j", 0, 0.2789, 0.5]], "relaxed_in": "r²SCAN", "starting_structure": "a calculated one, made by putting other elements into a structure from the Materials Project or the Crystallography Open Database and relaxing it with the learned potential PET-OMat"}, "ground_state": {"method": "r²SCAN", "program": "dft", "energy_above_hull_meV_per_atom": 24, "magnetic_order": "ferromagnetic", "kind_of_order_is_decided_in_this_method": false}, "notes_on_the_results": {"notes": ["At Ir, a coarser mesh of k-points changes the gradient by 9%.", "By Löwdin's projections in the DFT code, Ir's d orbitals hold 8.21 electrons, and dxy + dx²−y² − (dxz + dyz)/2 − dz² is 0.00, with z along the axis of Vzz. These counts move charge from anions to cations, so they compare only between sites with like neighbours, and to about 0.03 electron. A positive imbalance makes Vzz more positive, but uneven p orbitals, which aren't counted, often outweigh it.", "The gradient at Ir is less sure than the known error says.", "At Cr, Al and B, a coarser mesh of k-points may change the gradient by up to a quarter, or by 0.04 × 10²¹ V/m² where it is small.", "The remaining notes are on the crystal's structure and ground state.", "The magnetic order is undecided, since the lowest states are too close to rank with confidence. DFT often gives a metal weak moments that the real one lacks, so this one's may not be real."]}, "run_times": {"this_property": ["r²SCAN single point with electric field gradients (7 atoms, 5,400 k-points, spin-polarised): 84 s on 16 vCPUs (Intel Xeon).", "r²SCAN single point with electric field gradients on a coarser k-mesh as a check (7 atoms, 2,700 k-points, spin-polarised): 2.0 min on 4 vCPUs (Intel Xeon).", "r²SCAN single point (7 atoms, 1,440 k-points, spin-polarised): 26 s on 16 vCPUs (AMD EPYC).", "Together these used 37 vCPU-minutes."]}}